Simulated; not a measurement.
{"material": "amorphous La₀.₈Ta₀.₂O₁.₇ on Si", "family": "amorphous insulators on silicon, germanium and other cubic channels", "design": {"channel": "Si", "host": "La", "guest": "Ta", "share": 0.2, "nitrogen": 0}, "what": "one periodic stack of amorphous La₀.₈Ta₀.₂O₁.₇ and Si(001), with two interfaces", "formula": "La32Ta8O84Si88", "method": "A stack is periodic, with two abrupt interfaces on Si(001), and has no native oxide, interlayer, hydrogen or fixed charge. The insulator has just enough extra anions to take the electrons of the faces' cut bonds. The insulator was melted and quenched between the faces by the learned potential PET-MAD, with every mass set to 25 u, under restraints that keep the channel whole, its back bonds free of anions, the anions apart and the film unpolarised. Then r²SCAN relaxed it for up to about eight steps at one k-point, with the channel's inner planes held, and lined up the two sides by the potentials at their atoms. The insulator's edges are medians over 6 cells of the glass alone, which PET-MAD quenched and r²SCAN relaxed. They are from PBE0 with 1/ε∞ of exact exchange, in one snapshot of PET-MAD's zero-point and 300 K vibrations. The channel's edges are HSE06's at r²SCAN's lattice, with the valence edge raised as spin–orbit coupling raises r²SCAN's. The code is our DFT code, but for the channel's lattice and spin–orbit shift and the glass's ε∞, which are VASP's.", "check_against_measurements": {"summary": "This method failed its check, against internal photoemission from one group on 12 channels and photoemission from seven groups on silicon. Between channels, a change in the insulator's conduction edge over the channel's valence edge was 0.68 eV off (root mean square), where 0.5 was allowed and predicting no change gives 0.70. A change of insulator was 0.69 eV off for electrons, against 0.64, and 0.87 for holes, against 0.92. Without silica, both were about twice as far off as predicting no change. Against internal photoemission, the conduction edges of insulators other than silica lay 0.5 eV too low on silicon, on average, and 0.5 eV too high on germanium. Barriers for holes were 0.7 eV too high on average, and Al₂O₃'s and HfO₂'s on silicon 0.9 to 2.3 eV too high. Nine of the alloy channels weren't compared, SiGe among them. The channel's gap, which the barrier for electrons subtracts, is unchecked, as are the density, the permittivity and the bonds.", "properties": {}}, "caveats": ["The potential feels no long-range field, and it sets where the ions near the interface end up, and so the interface's dipole. Melting eight pairs again in r²SCAN moved their mean barriers by up to 0.7 eV, and the standard errors leave that out.", "A stack has a gap if r²SCAN gives it over 0.3 eV at its one k-point. The others are averaged in, and the mean is unsound if they are the majority.", "By our own rule, a cell is partly crystallised if its cations' strongest Bragg peak is over half a perfect crystal's. Glassy ones have 0.15 to 0.4 of it, and some lie between.", "The hybrid's gaps of these glasses can miss those of real films by about 2 eV either way. Silica's is 9.9 eV against a measured 8.9 (Afanas'ev and Stesmans, 2000)."], "against_photoemission": "This very pair wasn't compared. In the check's AlLaO₃ on Si, the insulator's conduction edge over the channel's valence edge is within 0.1 eV of one group's measured value, and the barrier for holes is 0.36 eV above what follows from that group's gap of the insulator. In the check's LaLuO₃ on Si, the insulator's conduction edge over the channel's valence edge is 0.12 eV below one group's measured value, and the barrier for holes is 0.21 eV above what follows from that group's gap of the insulator. In the check's LaScO₃ on Si, the insulator's conduction edge over the channel's valence edge is 0.18 eV below one group's measured value, and the barrier for holes is within 0.1 eV of what follows from that group's gap of the insulator. This design may miss by another amount.", "this_stack": {"electron_barrier_ev": 1.995, "hole_barrier_ev": 2.376, "r2scan_gap_at_one_k_point_ev": 1.129}, "mean_of_all_stacks": {"electron_barrier_ev": 2.065, "hole_barrier_ev": 2.306, "percent_with_a_gap": 90.0}, "partly_crystallised": false, "strongest_bragg_peak_of_the_cations": 0.273, "mean_atom_of_the_channel_faces": {"bonds_to_insulator_anions": 2.0, "bonds_to_insulator_cations": 0.0, "bonds_along_the_face": 0.0, "share_with_under_four_bonds": 0.0}, "largest_force_left_ev_angstrom": 0.167, "quench_ps": 13.8, "structure_from_learned_potential": {"lattice_angstrom": [[10.88, 0.0, 0.0], [0.0, 10.88, 0.0], [0.0, 0.0, 32.024]], "sites_fractional": [["Si", 0.0244, 0.0321, 0.4234], ["Si", 0.2344, 0.2355, 0.4256], ["Si", 0.9809, 0.49, 0.4233], ["Si", 0.2781, 0.7757, 0.4242], ["Si", 0.4833, 0.9841, 0.4282], ["Si", 0.7675, 0.2807, 0.4257], ["Si", 0.525, 0.527, 0.4244], ["Si", 0.731, 0.7336, 0.4254], ["Si", 0.129, 0.3811, 0.3838], ["Si", 0.3777, 0.1261, 0.3842], ["Si", 0.1295, 0.8815, 0.3832], ["Si", 0.3825, 0.6329, 0.3821], ["Si", 0.6262, 0.381, 0.3823], ["Si", 0.8733, 0.1321, 0.3838], ["Si", 0.6233, 0.877, 0.3841], ["Si", 0.8732, 0.6302, 0.3817], ["Si", 0.0021, 0.254, 0.3405], ["Si", 0.2531, 0.004, 0.3397], ["Si", 0.0031, 0.754, 0.3407], ["Si", 0.2543, 0.5045, 0.3409], ["Si", 0.5012, 0.2514, 0.3409], ["Si", 0.7506, 0.0015, 0.3415], ["Si", 0.504, 0.7547, 0.339], ["Si", 0.752, 0.502, 0.339], ["Si", 0.125, 0.125, 0.2973], ["Si", 0.375, 0.375, 0.2973], ["Si", 0.125, 0.625, 0.2973], ["Si", 0.375, 0.875, 0.2973], ["Si", 0.625, 0.125, 0.2973], ["Si", 0.875, 0.375, 0.2973], ["Si", 0.625, 0.625, 0.2973], ["Si", 0.875, 0.875, 0.2973], ["Si", 0.0, 0.0, 0.2548], ["Si", 0.25, 0.25, 0.2548], ["Si", 0.0, 0.5, 0.2548], ["Si", 0.25, 0.75, 0.2548], ["Si", 0.5, 0.0, 0.2548], ["Si", 0.75, 0.25, 0.2548], ["Si", 0.5, 0.5, 0.2548], ["Si", 0.75, 0.75, 0.2548], ["Si", 0.125, 0.375, 0.2123], ["Si", 0.375, 0.125, 0.2123], ["Si", 0.125, 0.875, 0.2123], ["Si", 0.375, 0.625, 0.2123], ["Si", 0.625, 0.375, 0.2123], ["Si", 0.875, 0.125, 0.2123], ["Si", 0.625, 0.875, 0.2123], ["Si", 0.875, 0.625, 0.2123], ["Si", 0.0, 0.25, 0.1699], ["Si", 0.25, 0.0, 0.1699], ["Si", 0.0, 0.75, 0.1699], ["Si", 0.25, 0.5, 0.1699], ["Si", 0.5, 0.25, 0.1699], ["Si", 0.75, 0.0, 0.1699], ["Si", 0.5, 0.75, 0.1699], ["Si", 0.75, 0.5, 0.1699], ["Si", 0.125, 0.125, 0.1274], ["Si", 0.375, 0.375, 0.1274], ["Si", 0.125, 0.625, 0.1274], ["Si", 0.375, 0.875, 0.1274], ["Si", 0.625, 0.125, 0.1274], ["Si", 0.875, 0.375, 0.1274], ["Si", 0.625, 0.625, 0.1274], ["Si", 0.875, 0.875, 0.1274], ["Si", 0.0046, 0.9932, 0.0857], ["Si", 0.2515, 0.2473, 0.0852], ["Si", 0.9978, 0.5009, 0.0833], ["Si", 0.2503, 0.7491, 0.0838], ["Si", 0.5029, 0.996, 0.0832], ["Si", 0.7515, 0.2476, 0.0842], ["Si", 0.5035, 0.4956, 0.0859], ["Si", 0.7521, 0.7478, 0.0843], ["Si", 0.1219, 0.3682, 0.0427], ["Si", 0.3736, 0.1201, 0.0416], ["Si", 0.1224, 0.8689, 0.0397], ["Si", 0.3805, 0.6209, 0.0441], ["Si", 0.625, 0.3711, 0.0416], ["Si", 0.876, 0.1133, 0.0448], ["Si", 0.6299, 0.8693, 0.0399], ["Si", 0.8719, 0.6241, 0.0388], ["Si", 0.0158, 0.2159, 0.0031], ["Si", 0.2307, 0.0133, 0.9989], ["Si", 0.9765, 0.7677, 0.9947], ["Si", 0.2715, 0.4758, 0.0051], ["Si", 0.4803, 0.2642, 0.0], ["Si", 0.7744, 0.9796, 0.9981], ["Si", 0.523, 0.7199, 0.9997], ["Si", 0.7264, 0.5124, 0.9977], ["La", 0.7189, 0.7171, 0.6642], ["O", 0.267, 0.6049, 0.7496], ["O", 0.2866, 0.9624, 0.9559], ["O", 0.3307, 0.6986, 0.5425], ["Ta", 0.926, 0.8207, 0.5958], ["O", 0.5213, 0.794, 0.6241], ["O", 0.6178, 0.1797, 0.7586], ["O", 0.3495, 0.1063, 0.7828], ["O", 0.1222, 0.1418, 0.8219], ["O", 0.861, 0.5489, 0.8778], ["O", 0.882, 0.8674, 0.5417], ["La", 0.912, 0.3834, 0.5191], ["O", 0.7657, 0.7589, 0.8386], ["O", 0.5481, 0.9336, 0.8028], ["La", 0.6255, 0.5974, 0.8711], ["O", 0.67, 0.0693, 0.8685], ["La", 0.1442, 0.1361, 0.5313], ["O", 0.1272, 0.135, 0.4394], ["La", 0.4933, 0.2628, 0.4967], ["O", 0.6224, 0.6155, 0.9823], ["O", 0.3779, 0.8801, 0.4403], ["O", 0.8954, 0.6624, 0.6155], ["O", 0.7149, 0.0502, 0.9587], ["La", 0.2634, 0.7211, 0.927], ["O", 0.4176, 0.6567, 0.6839], ["La", 0.5158, 0.1826, 0.8293], ["O", 0.0766, 0.8882, 0.6108], ["O", 0.9027, 0.3833, 0.5889], ["O", 0.4041, 0.5684, 0.8852], ["O", 0.5427, 0.05, 0.4689], ["La", 0.0676, 0.5088, 0.6098], ["O", 0.6231, 0.0773, 0.6721], ["La", 0.0692, 0.1394, 0.9038], ["O", 0.3101, 0.4246, 0.6233], ["Ta", 0.9735, 0.0361, 0.8059], ["La", 0.0111, 0.7772, 0.4876], ["O", 0.4177, 0.4124, 0.5493], ["O", 0.119, 0.4023, 0.5388], ["O", 0.2021, 0.8491, 0.6857], ["La", 0.0949, 0.7336, 0.7364], ["O", 0.8799, 0.3803, 0.4367], ["O", 0.318, 0.915, 0.6083], ["O", 0.0897, 0.4593, 0.6796], ["La", 0.2964, 0.4552, 0.7016], ["O", 0.4287, 0.9184, 0.6973], ["O", 0.2563, 0.6852, 0.6206], ["La", 0.5063, 0.986, 0.9319], ["O", 0.3423, 0.7555, 0.8111], ["O", 0.0294, 0.7069, 0.9519], ["O", 0.9196, 0.161, 0.7679], ["La", 0.4755, 0.752, 0.7555], ["O", 0.1742, 0.9175, 0.5288], ["La", 0.0112, 0.4719, 0.9329], ["O", 0.1228, 0.1171, 0.9853], ["O", 0.6835, 0.5239, 0.7028], ["La", 0.9798, 0.7431, 0.8663], ["O", 0.1721, 0.8427, 0.8801], ["Ta", 0.6492, 0.4071, 0.6585], ["Ta", 0.2192, 0.805, 0.5709], ["La", 0.4463, 0.5938, 0.5932], ["O", 0.0905, 0.1546, 0.5989], ["O", 0.2127, 0.7047, 0.4624], ["O", 0.6013, 0.3567, 0.8675], ["O", 0.0011, 0.6497, 0.7995], ["La", 0.8713, 0.179, 0.6083], ["O", 0.459, 0.7778, 0.9589], ["La", 0.2663, 0.5571, 0.8216], ["O", 0.5148, 0.3553, 0.6919], ["O", 0.6945, 0.0824, 0.5641], ["O", 0.2834, 0.2796, 0.4716], ["O", 0.8772, 0.8772, 0.9816], ["La", 0.7994, 0.6673, 0.7692], ["O", 0.9506, 0.2561, 0.9597], ["La", 0.615, 0.4024, 0.7617], ["O", 0.9533, 0.9903, 0.8623], ["Ta", 0.2401, 0.2527, 0.7855], ["O", 0.0204, 0.54, 0.4697], ["O", 0.0747, 0.9167, 0.7831], ["O", 0.9302, 0.1782, 0.5288], ["O", 0.8257, 0.4348, 0.7711], ["O", 0.075, 0.6996, 0.5573], ["O", 0.974, 0.9834, 0.4679], ["La", 0.2548, 0.5099, 0.4985], ["O", 0.8097, 0.96, 0.795], ["La", 0.3607, 0.3706, 0.9085], ["O", 0.383, 0.3448, 0.7614], ["O", 0.5881, 0.5941, 0.7964], ["La", 0.7383, 0.2528, 0.9184], ["O", 0.2242, 0.5268, 0.9603], ["O", 0.717, 0.2486, 0.4727], ["O", 0.955, 0.1244, 0.6771], ["La", 0.7609, 0.0365, 0.724], ["O", 0.3752, 0.1739, 0.5549], ["Ta", 0.3556, 0.8045, 0.6597], ["O", 0.1234, 0.5755, 0.8775], ["O", 0.5828, 0.8336, 0.8828], ["La", 0.4477, 0.1404, 0.7138], ["La", 0.5522, 0.0081, 0.6108], ["O", 0.564, 0.301, 0.6115], ["O", 0.7787, 0.4477, 0.9561], ["La", 0.9749, 0.3152, 0.718], ["La", 0.2837, 0.9435, 0.8302], ["O", 0.8068, 0.9008, 0.6273], ["O", 0.7891, 0.3145, 0.6673], ["O", 0.6414, 0.5408, 0.621], ["O", 0.9109, 0.2648, 0.8773], ["O", 0.1588, 0.3206, 0.9109], ["Ta", 0.6747, 0.9146, 0.8401], ["O", 0.5164, 0.2236, 0.9524], ["O", 0.3187, 0.318, 0.8369], ["O", 0.9043, 0.7171, 0.71], ["O", 0.6337, 0.6235, 0.4397], ["O", 0.122, 0.3861, 0.7827], ["La", 0.7729, 0.0297, 0.5013], ["La", 0.1527, 0.0591, 0.658], ["O", 0.4016, 0.0689, 0.8763], ["O", 0.3745, 0.3717, 0.9896], ["O", 0.1973, 0.2208, 0.7248], ["O", 0.7963, 0.7977, 0.4646], ["Ta", 0.3963, 0.2885, 0.5996], ["La", 0.9494, 0.4187, 0.8285], ["O", 0.6703, 0.8101, 0.7287], ["O", 0.4613, 0.4641, 0.4648], ["O", 0.3597, 0.1687, 0.6419]]}, "structure_after_r2scan": {"lattice_angstrom": [[10.88, 0.0, 0.0], [0.0, 10.88, 0.0], [0.0, 0.0, 32.024]], "sites_fractional": [["Si", 0.0202, 0.0322, 0.4225], ["Si", 0.2298, 0.2341, 0.4258], ["Si", 0.9778, 0.4916, 0.4225], ["Si", 0.2753, 0.7776, 0.4237], ["Si", 0.4802, 0.9844, 0.4278], ["Si", 0.7646, 0.2816, 0.4245], ["Si", 0.5202, 0.527, 0.423], ["Si", 0.7265, 0.732, 0.4253], ["Si", 0.1274, 0.3818, 0.3839], ["Si", 0.3745, 0.1267, 0.3842], ["Si", 0.1277, 0.8832, 0.3826], ["Si", 0.3789, 0.6346, 0.3814], ["Si", 0.6233, 0.382, 0.3813], ["Si", 0.871, 0.133, 0.3829], ["Si", 0.6216, 0.8779, 0.3842], ["Si", 0.8704, 0.6316, 0.3812], ["Si", 0.0016, 0.2542, 0.3402], ["Si", 0.2526, 0.0037, 0.3393], ["Si", 0.0025, 0.7538, 0.3404], ["Si", 0.2533, 0.5039, 0.3405], ["Si", 0.4997, 0.2504, 0.3406], ["Si", 0.7495, 0.0006, 0.3411], ["Si", 0.5037, 0.7547, 0.3388], ["Si", 0.7516, 0.5017, 0.3385], ["Si", 0.125, 0.125, 0.2973], ["Si", 0.375, 0.375, 0.2973], ["Si", 0.125, 0.625, 0.2973], ["Si", 0.375, 0.875, 0.2973], ["Si", 0.625, 0.125, 0.2973], ["Si", 0.875, 0.375, 0.2973], ["Si", 0.625, 0.625, 0.2973], ["Si", 0.875, 0.875, 0.2973], ["Si", 0.0, 0.0, 0.2548], ["Si", 0.25, 0.25, 0.2548], ["Si", 0.0, 0.5, 0.2548], ["Si", 0.25, 0.75, 0.2548], ["Si", 0.5, 0.0, 0.2548], ["Si", 0.75, 0.25, 0.2548], ["Si", 0.5, 0.5, 0.2548], ["Si", 0.75, 0.75, 0.2548], ["Si", 0.125, 0.375, 0.2123], ["Si", 0.375, 0.125, 0.2123], ["Si", 0.125, 0.875, 0.2123], ["Si", 0.375, 0.625, 0.2123], ["Si", 0.625, 0.375, 0.2123], ["Si", 0.875, 0.125, 0.2123], ["Si", 0.625, 0.875, 0.2123], ["Si", 0.875, 0.625, 0.2123], ["Si", 0.0, 0.25, 0.1699], ["Si", 0.25, 0.0, 0.1699], ["Si", 0.0, 0.75, 0.1699], ["Si", 0.25, 0.5, 0.1699], ["Si", 0.5, 0.25, 0.1699], ["Si", 0.75, 0.0, 0.1699], ["Si", 0.5, 0.75, 0.1699], ["Si", 0.75, 0.5, 0.1699], ["Si", 0.125, 0.125, 0.1274], ["Si", 0.375, 0.375, 0.1274], ["Si", 0.125, 0.625, 0.1274], ["Si", 0.375, 0.875, 0.1274], ["Si", 0.625, 0.125, 0.1274], ["Si", 0.875, 0.375, 0.1274], ["Si", 0.625, 0.625, 0.1274], ["Si", 0.875, 0.875, 0.1274], ["Si", 0.0037, 0.9934, 0.0859], ["Si", 0.2514, 0.2464, 0.0851], ["Si", 0.9981, 0.501, 0.0835], ["Si", 0.2498, 0.7491, 0.0842], ["Si", 0.5016, 0.9974, 0.0834], ["Si", 0.7498, 0.2488, 0.0847], ["Si", 0.5031, 0.496, 0.0859], ["Si", 0.7529, 0.7479, 0.085], ["Si", 0.121, 0.3679, 0.0431], ["Si", 0.3715, 0.1186, 0.0407], ["Si", 0.1204, 0.8667, 0.0402], ["Si", 0.3794, 0.6224, 0.0445], ["Si", 0.6239, 0.3712, 0.0415], ["Si", 0.8719, 0.1132, 0.0459], ["Si", 0.6301, 0.8706, 0.0418], ["Si", 0.8717, 0.6244, 0.0393], ["Si", 0.0111, 0.2156, 0.0046], ["Si", 0.2246, 0.011, 0.9988], ["Si", 0.9734, 0.7687, 0.9946], ["Si", 0.2702, 0.477, 0.0057], ["Si", 0.4761, 0.2666, 0.0001], ["Si", 0.771, 0.9803, 0.9989], ["Si", 0.524, 0.7241, 0.0014], ["Si", 0.7251, 0.5153, 0.9983], ["La", 0.7249, 0.7349, 0.6643], ["O", 0.2322, 0.5992, 0.7483], ["O", 0.2693, 0.9612, 0.9536], ["O", 0.3244, 0.7044, 0.5408], ["Ta", 0.9295, 0.8276, 0.5946], ["O", 0.5195, 0.8048, 0.6244], ["O", 0.6085, 0.1975, 0.7591], ["O", 0.3364, 0.1164, 0.7828], ["O", 0.1167, 0.1641, 0.8231], ["O", 0.8235, 0.5515, 0.871], ["O", 0.8761, 0.8702, 0.541], ["La", 0.906, 0.3779, 0.517], ["O", 0.763, 0.7779, 0.8381], ["O", 0.5413, 0.9476, 0.8036], ["La", 0.6177, 0.6107, 0.8691], ["O", 0.6535, 0.0775, 0.8731], ["La", 0.1409, 0.1431, 0.5354], ["O", 0.1217, 0.1347, 0.4394], ["La", 0.4901, 0.2616, 0.4967], ["O", 0.621, 0.6188, 0.9833], ["O", 0.3762, 0.8798, 0.4407], ["O", 0.8963, 0.6725, 0.6171], ["O", 0.7084, 0.0509, 0.9603], ["La", 0.2684, 0.7247, 0.9306], ["O", 0.4067, 0.6804, 0.6887], ["La", 0.5025, 0.1867, 0.8282], ["O", 0.0783, 0.9027, 0.6082], ["O", 0.8885, 0.3894, 0.5857], ["O", 0.3857, 0.5846, 0.8858], ["O", 0.5403, 0.0507, 0.4683], ["La", 0.057, 0.51, 0.6069], ["O", 0.6285, 0.0975, 0.6709], ["La", 0.0707, 0.1424, 0.9063], ["O", 0.3119, 0.4422, 0.6211], ["Ta", 0.9682, 0.0618, 0.8064], ["La", 0.0066, 0.777, 0.488], ["O", 0.4167, 0.4201, 0.5472], ["O", 0.1146, 0.3987, 0.5373], ["O", 0.2014, 0.8737, 0.6828], ["La", 0.1022, 0.7635, 0.7363], ["O", 0.8768, 0.3814, 0.4348], ["O", 0.3207, 0.9275, 0.6044], ["O", 0.0839, 0.4552, 0.6738], ["La", 0.2869, 0.4666, 0.6998], ["O", 0.431, 0.9399, 0.6941], ["O", 0.2595, 0.7006, 0.6202], ["La", 0.4974, 0.995, 0.93], ["O", 0.2961, 0.8, 0.7894], ["O", 0.0255, 0.7107, 0.951], ["O", 0.9084, 0.1967, 0.774], ["La", 0.479, 0.7808, 0.7535], ["O", 0.1716, 0.9246, 0.5265], ["La", 0.0135, 0.4653, 0.9356], ["O", 0.1161, 0.1149, 0.9875], ["O", 0.6812, 0.544, 0.7026], ["La", 0.9654, 0.7381, 0.869], ["O", 0.189, 0.7805, 0.8698], ["Ta", 0.6486, 0.4269, 0.6579], ["Ta", 0.2178, 0.8163, 0.5698], ["La", 0.446, 0.6084, 0.5912], ["O", 0.0772, 0.1704, 0.602], ["O", 0.208, 0.7044, 0.4611], ["O", 0.5794, 0.3575, 0.8726], ["O", 0.008, 0.6797, 0.8013], ["La", 0.8563, 0.1853, 0.6106], ["O", 0.4603, 0.7891, 0.9618], ["La", 0.2317, 0.5965, 0.8215], ["O", 0.5129, 0.3748, 0.6907], ["O", 0.6846, 0.0912, 0.5637], ["O", 0.2802, 0.2771, 0.4717], ["O", 0.8747, 0.8791, 0.9819], ["La", 0.8049, 0.6768, 0.7695], ["O", 0.9448, 0.2551, 0.9614], ["La", 0.604, 0.4218, 0.7601], ["O", 0.9997, 0.9784, 0.8599], ["Ta", 0.2327, 0.2697, 0.7846], ["O", 0.0149, 0.5412, 0.469], ["O", 0.0534, 0.9621, 0.7708], ["O", 0.9265, 0.1743, 0.5284], ["O", 0.8168, 0.4529, 0.7706], ["O", 0.0703, 0.7097, 0.5578], ["O", 0.9634, 0.9787, 0.4651], ["La", 0.2526, 0.5101, 0.4979], ["O", 0.8007, 0.9957, 0.8036], ["La", 0.3628, 0.3805, 0.9051], ["O", 0.3769, 0.3533, 0.7587], ["O", 0.5772, 0.6136, 0.7956], ["La", 0.7273, 0.2577, 0.9194], ["O", 0.2183, 0.5328, 0.9621], ["O", 0.7152, 0.2509, 0.4718], ["O", 0.9401, 0.134, 0.6809], ["La", 0.7574, 0.0542, 0.7251], ["O", 0.3769, 0.1819, 0.5558], ["Ta", 0.3545, 0.821, 0.6582], ["O", 0.0811, 0.5387, 0.8735], ["O", 0.5739, 0.8397, 0.8834], ["La", 0.4424, 0.1589, 0.7135], ["La", 0.5418, 0.0233, 0.6116], ["O", 0.5654, 0.3184, 0.6109], ["O", 0.7802, 0.4525, 0.9568], ["La", 0.9665, 0.3346, 0.7185], ["La", 0.2504, 0.9589, 0.8298], ["O", 0.8139, 0.9128, 0.6266], ["O", 0.7897, 0.3356, 0.6669], ["O", 0.6397, 0.5605, 0.6207], ["O", 0.9037, 0.2531, 0.8785], ["O", 0.1637, 0.3168, 0.917], ["Ta", 0.6661, 0.9279, 0.8414], ["O", 0.5123, 0.2241, 0.9529], ["O", 0.3147, 0.3308, 0.8352], ["O", 0.907, 0.7276, 0.7114], ["O", 0.6267, 0.6241, 0.4393], ["O", 0.1084, 0.3956, 0.7828], ["La", 0.7691, 0.03, 0.5021], ["La", 0.1419, 0.0794, 0.6617], ["O", 0.3818, 0.0714, 0.8758], ["O", 0.3749, 0.3771, 0.9893], ["O", 0.1882, 0.2347, 0.7237], ["O", 0.7907, 0.7904, 0.4657], ["Ta", 0.398, 0.3044, 0.5988], ["La", 0.9357, 0.4085, 0.8291], ["O", 0.6785, 0.8367, 0.7293], ["O", 0.4557, 0.4608, 0.4627], ["O", 0.3568, 0.1871, 0.6419]]}, "definitions": "The barrier for holes is the channel's valence edge less the insulator's, and that for electrons is the insulator's conduction edge less the channel's. By our own rule, the glass's valence edge passes over one filled level for every 20 anions, which in oxides usually puts it 0.2 to 0.7 eV under the highest, and with nitrogen can put it further. Its conduction edge passes over up to as many empty levels that are spread over fewer than ten atoms.", "run_times": ["r²SCAN and HSE06 on the channel's crystal in our DFT code (8 atoms): 26 s on 16 vCPUs (Intel Xeon).", "melt, quench and vibrations of the glass with PET-MAD, 6 runs (92 atoms): 777 to 932 s each on 4 vCPUs (Intel Xeon).", "r²SCAN relaxation of the glass in our DFT code, 6 runs (92 atoms): 192 to 1,017 s each on 16 vCPUs (AMD EPYC, Intel Xeon).", "levels of the glass in our DFT code, once with HSE06 and twice with dielectric-dependent PBE0, 6 runs (92 atoms): 218 to 322 s each on 16 vCPUs (AMD EPYC).", "melt and quench of the insulator on the channel with PET-MAD, 10 runs (212 atoms): 1,022 to 1,381 s each on 16 vCPUs (AMD EPYC).", "r²SCAN relaxation of the stack in our DFT code, 10 runs (212 atoms): 130 to 277 s each on 16 vCPUs (AMD EPYC, Intel Xeon)."]}